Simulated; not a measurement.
{"material": "amorphous Ba₅₀Hf₂₇Ta₂₃ oxide", "nominal_atomic_percent": {"Ba": 19.12, "Hf": 10.33, "O": 61.76, "Ta": 8.8}, "how_its_cells_were_made": "The learned potential PET-MAD-S 1.6 cooled 6 melts of about 99 atoms (starting temperature 4500 K) at 99 K/ps, with its pressure corrected to DFT's, to 45% of their starting temperature, and then to 300 K in a few ps. VASP, in r²SCAN+rVV10 without spin, then relaxed each glass's atoms and volume at 0 K. Springs kept the hot anions from pairing. So fast a quench leaves more disorder than a real glass has, and the composition may really crystallise or unmix.", "cell": "Number 2 of 6. One cell's values scatter about the glass's.", "atoms_in_the_cell": {"Ba": 19, "Hf": 10, "O": 64, "Ta": 10}, "structure": {"method": "A learned potential's quench, last relaxed in r²SCAN+rVV10 by our DFT code.", "cubic_cell_side_angstrom": 12.076, "positions_angstrom": {"Ba": [[6.95, 11.08, 8.08], [1.82, 6.92, 4.98], [0.59, 4.6, 1.61], [6.1, 6.12, 4.52], [10.34, 9.44, 8.67], [2.82, 9.05, 1.63], [3.36, 2.6, 4.16], [9.55, 8.18, 5.06], [1.11, 11.38, 4.16], [4.74, 11.26, 11.1], [6.72, 2.38, 1.43], [7.08, 8.63, 1.89], [9.86, 6.02, 11.12], [1.67, 6.69, 10.21], [10.93, 2.88, 5.33], [9.16, 1.86, 9.1], [6.24, 4.66, 10.89], [0.32, 11.29, 11.52], [4.53, 7.51, 7.77]], "Hf": [[7.04, 11.64, 3.97], [4.2, 0.42, 6.71], [9.97, 11.0, 2.46], [7.23, 2.49, 5.08], [0.74, 2.94, 10.27], [1.93, 3.91, 7.26], [9.93, 11.46, 5.66], [8.42, 4.98, 7.68], [3.7, 2.04, 9.53], [0.43, 0.66, 8.25]], "O": [[4.9, 8.83, 0.12], [0.49, 10.73, 8.85], [5.59, 3.81, 5.17], [12.04, 4.61, 10.94], [5.32, 3.25, 8.95], [10.44, 6.44, 1.57], [7.42, 0.98, 11.33], [5.84, 1.83, 6.62], [2.72, 11.63, 0.67], [4.57, 0.35, 8.74], [2.87, 9.36, 4.23], [8.71, 10.48, 4.1], [11.33, 10.11, 5.48], [7.21, 10.03, 11.65], [11.91, 10.14, 2.03], [8.58, 4.4, 0.9], [0.53, 2.68, 8.0], [10.71, 4.3, 3.22], [9.27, 6.78, 7.39], [6.12, 9.02, 9.21], [1.09, 5.67, 7.76], [7.38, 7.12, 11.5], [11.56, 6.88, 5.85], [10.82, 0.61, 7.08], [8.28, 0.76, 5.29], [5.26, 8.37, 5.48], [5.92, 11.31, 5.73], [9.09, 11.32, 10.01], [11.35, 7.15, 9.13], [10.5, 4.47, 7.54], [4.64, 7.26, 2.61], [10.69, 0.22, 3.81], [10.1, 11.65, 0.51], [8.04, 3.75, 3.64], [6.3, 1.37, 3.65], [11.93, 8.3, 11.93], [2.99, 9.72, 9.72], [2.69, 6.27, 0.5], [1.93, 1.07, 9.71], [11.46, 1.38, 9.99], [5.57, 10.28, 3.36], [9.67, 8.96, 2.17], [4.2, 2.09, 1.88], [2.93, 4.97, 3.08], [1.29, 3.8, 5.44], [6.4, 5.29, 7.33], [4.88, 6.73, 10.21], [3.45, 2.4, 7.12], [8.41, 4.42, 9.51], [3.74, 4.99, 6.89], [1.49, 2.54, 0.01], [0.73, 7.52, 2.64], [7.93, 11.6, 1.89], [3.59, 11.98, 4.87], [1.91, 8.49, 7.42], [2.48, 3.74, 9.47], [2.02, 12.01, 7.16], [3.94, 10.31, 6.99], [1.65, 1.5, 2.51], [4.13, 1.73, 11.39], [8.33, 3.31, 6.6], [5.39, 4.74, 1.25], [8.88, 10.24, 6.85], [8.25, 6.54, 3.32]], "Ta": [[4.49, 10.0, 4.94], [8.35, 11.51, 11.74], [2.75, 1.43, 1.0], [5.18, 3.74, 7.1], [11.4, 8.19, 1.63], [9.13, 5.03, 2.55], [2.25, 10.14, 8.1], [11.31, 6.16, 7.53], [5.96, 8.11, 10.84], [3.95, 5.77, 1.76]]}}, "density": {"method": "The volume that VASP's r²SCAN+rVV10 gave after the learned potential's quench.", "known_error": "It was 4% from the measured density (root mean square) in 45 oxide glasses and dense films.", "g_per_cm3": 6.82}, "thermal_conductivity": {"method": "Calculated by the harmonic theory of Allen and Feldman, in r²SCAN+rVV10 without spin, by our plane-wave PAW DFT code. That relaxed the cell's atoms again at its volume, to 0.003 eV/Å, and found its force constants by perturbation theory, at 500 eV and Γ. They were interpolated to 4×4×4 wavevectors, with the long-ranged forces of the Born charges. A mode's diffusivity sums its couplings to the others by the heat flux, and we gave that sum's delta function a Gaussian's standard deviation of 0.82 meV, which is four spacings of the lower half of the modes. The modes have Bose–Einstein statistics, and the structure is frozen at every temperature. Anharmonicity, the long free paths of sound waves, any electrons' heat and a film's interfaces are left out.", "known_error": "It usually reads low, and it failed its check on films. For about 55 bulk oxide glasses at room temperature, it gave a median 0.8 of the measured value, and 0.65 to 1.1 for eight in ten. About a quarter of those were measured as diffusivities, which we multiplied by our own heat capacities. For 19 oxide and nitride films the median was 0.8 too, but that range was 0.5 to 1.6, and it predicted the changes between one laboratory's films no better than assuming none. In–Zn and In–Ga–Zn oxides read 0.45 to 0.75, and no oxide of Hf or Zr could be checked. Other temperatures are nearly unchecked, and the cold values can be much lower still, as Si₃N₄'s was at 100 K.", "at_300_k_w_per_m_k": 0.474, "along_x_y_and_z_at_300_k_w_per_m_k": [0.49, 0.466, 0.466], "by_temperature_w_per_m_k": {"100 K": 0.293, "150 K": 0.363, "200 K": 0.412, "250 K": 0.448, "300 K": 0.474, "400 K": 0.506, "500 K": 0.524, "600 K": 0.535}}, "dielectric_response": {"method": "Perturbation theory in r²SCAN+rVV10 by our DFT code, on a shifted 2×2×2 mesh, with the ions' part from the harmonic modes at Γ. One soft mode can dominate that part in a cell.", "known_error": "These weren't themselves checked against measurements. In 356 oxide cells both constants were a median 2% above those of a method in VASP, whose static constant erred by about 25% against measured oxides. That one was 1.6 to 1.8 times too high for five of nine films with much La or Zr, and only 0.4 to 0.6 of the four highest measured constants, those of Nb₂O₅, SrTa₂O₆, LaLuO₃ and a bismuth borate.", "electronic_dielectric_constant": 3.56, "static_dielectric_constant": 15.2, "mean_born_charges_e": {"Ba": 2.79, "Hf": 4.49, "O": -2.25, "Ta": 4.63}}, "run_times": ["r²SCAN+rVV10 relaxation, perturbation theory with a field and Allen–Feldman sums in our DFT code (103 atoms): 1,045 s on 16 vCPUs (AMD EPYC)."]}